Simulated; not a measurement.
{"formula": "Ca3Cu2Si4O14", "space_group": "C2/c", "property": "band gap", "method": {"name": "HSE06, without phonons or spin–orbit coupling", "program": "dft", "known_error": "We have no test on such magnets, and in our tests on 44 magnetic insulators of 3d metals HSE06 missed the measured gap by 0.7 eV on average."}, "notes": ["The least direct gap is taken within one spin.", "Coordinates of k are in the reciprocal axes of the conventional cell.", "The remaining notes are on the crystal's structure and ground state.", "r²SCAN can choose the wrong magnetic order, or give one to a crystal that really has none."], "values": {"band_gap_eV": 2.33, "gap_type": "indirect, but nearly direct", "valence_top_at": "zone-boundary point k = (0.5, 0.5, 0)", "conduction_bottom_at": "Γ", "least_direct_gap_eV": 2.35, "least_direct_gap_at": "zone-boundary point k = (1, 0, 0)"}, "structure": {"cell": {"a": 16.977, "b": 7.462, "c": 10.02, "beta": 121.68}, "sites": [["Ca", "4e", 0, 0.3404, 0.25], ["Ca", "8f", 0.1952, 0.0278, 0.452], ["Cu", "4a", 0, 0, 0], ["Cu", "4e", 0, 0.7876, 0.25], ["Si", "8f", 0.1228, 0.3205, 0.6467], ["Si", "8f", 0.1807, 0.3005, 0.1641], ["O", "8f", 0.0511, 0.3959, 0.6924], ["O", "8f", 0.0588, 0.0392, 0.7099], ["O", "8f", 0.0777, 0.1954, 0.4911], ["O", "8f", 0.1167, 0.1609, 0.0314], ["O", "8f", 0.164, 0.5086, 0.096], ["O", "8f", 0.1831, 0.2981, 0.3263], ["O", "8f", 0.2137, 0.2362, 0.8053]], "relaxed_in": "r²SCAN", "starting_structure": "a calculated one from the Materials Project"}, "ground_state": {"method": "r²SCAN", "program": "dft", "energy_above_hull_meV_per_atom": 49, "band_gap_eV": 0.81, "magnetic_order": "ferrimagnetic"}, "notes_on_the_results": {"notes": ["Both edges belong to the spin of the positive moments."]}, "run_times": {"this_property": ["HSE06 single point with band energies (46 atoms, 16 k-points, bands at 4 k-points, spin-polarised): 2.0 min on 32 vCPUs (Intel Xeon)."]}}